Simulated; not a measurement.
{"formula": "MgHg4S5", "space_group": "P3m1", "property": "dielectric response", "method": {"name": "r²SCAN perturbation theory for the field, and r²SCAN+rVV10 finite displacements for the vibrations, at 0 K", "program": "dft", "known_error": "In our tests against measurements, in r²SCAN, electronic permittivities were typically 5% off (81 crystals)."}, "notes": ["The remaining notes are on the crystal's structure and ground state.", "The ground state's two gaps alone don't show whether spin–orbit coupling has inverted the bands."], "caution": "Some of these results are doubtful; see the notes after them.", "structure": {"cell": {"a": 4.138, "c": 33.705}, "sites": [["Mg", "1a", 0, 0, 0], ["Mg", "1a", 0, 0, 0.1949], ["Hg", "1a", 0, 0, 0.3927], ["Hg", "1a", 0, 0, 0.596], ["Hg", "1a", 0, 0, 0.7995], ["Hg", "1b", "1/3", "2/3", 0.0954], ["Hg", "1b", "1/3", "2/3", 0.2905], ["Hg", "1b", "1/3", "2/3", 0.4943], ["Hg", "1b", "1/3", "2/3", 0.6977], ["Hg", "1b", "1/3", "2/3", 0.901], ["S", "1a", 0, 0, 0.1221], ["S", "1a", 0, 0, 0.3169], ["S", "1a", 0, 0, 0.5203], ["S", "1a", 0, 0, 0.7237], ["S", "1a", 0, 0, 0.9272], ["S", "1b", "1/3", "2/3", 0.0196], ["S", "1b", "1/3", "2/3", 0.2145], ["S", "1b", "1/3", "2/3", 0.4185], ["S", "1b", "1/3", "2/3", 0.622], ["S", "1b", "1/3", "2/3", 0.8254]], "relaxed_in": "r²SCAN+rVV10", "starting_structure": "a calculated one from the Alexandria database"}, "values": {"static_permittivity": null, "electronic_permittivity": null, "ionic_permittivity": null, "refractive_index": null, "principal_refractive_indices": null, "birefringence": null, "reflectance_below_the_gap": null, "electronic_polarisability_Å3_per_formula_unit": null, "static_permittivity_tensor": null, "electronic_permittivity_tensor": null, "born_charges_e": null, "infrared_active_frequencies_cm-1": null, "permittivity_that_each_adds": null, "other_optical_frequencies_cm-1": null, "highest_polar_longitudinal_frequency_cm-1": null}, "ground_state": {"method": "r²SCAN+rVV10", "program": "dft", "energy_above_hull_meV_per_atom": 52, "magnetic_order": "none"}, "notes_on_the_results": {"notes": ["The numbers that follow are only as calculated, and are too unsure to count as results. In r²SCAN+rVV10 the least direct gap is only 0.18 eV, under our limit of 0.3 eV, below which the response to a field may not be converged.", "Electronic permittivity ε∞, with the ions held: 9.50 in the plane of a and b and 7.53 along c, with a mean of 8.84. Well below the gap and above the vibrations, the mean gives a refractive index of 2.974, and the birefringence is 0.337, with the lower index for a field along c. The least direct gap is only 0.18 eV in r²SCAN+rVV10, whose gaps are usually too narrow, so the electronic permittivity and the figures that grow with it may be too large. In our tests r²SCAN's ε∞ was 7% above measurement in GaAs, but 29% in Cu₂O, whose band edge has d states.", "Born charges in e, as means over directions, with their range over an element's sites: Mg +2.22 to +2.23, Hg +2.60 to +2.78, S −2.80 to −2.27.", "Static permittivity, with the ions free and the cell held: 17.4 in the plane of a and b and 14.5 along c, with a mean of 16.4. Of the 7.57 that the ions add to the mean permittivity, 3.64 comes from the vibration at 178 cm⁻¹ (kinetic energy 87% S and 13% Hg), 1.18 from that at 204 cm⁻¹ (75% S, 14% Mg and 10% Hg) and 0.84 from that at 149 cm⁻¹ (55% S, 24% Hg and 21% Mg). The lowest vibration that adds 0.1 or more is at 48 cm⁻¹ (48% S, 37% Mg and 15% Hg), and adds 0.56. The polar vibrations' mean frequency, weighted by what each adds and taken over inverse squares, is 129 cm⁻¹. That leaves out those under 48 cm⁻¹, which together add only 0.01.", "Optical vibrations at Γ, without the longitudinal shift, run from 12 to 377 cm⁻¹, and number 57. The lowest optical vibration's kinetic energy is 86% Hg and 13% S, and the highest one's 57% Mg and 43% S. With the field that a long polar wave brings, the highest frequency in any direction is 377 cm⁻¹.", "The lowest frequency is too near zero to tell whether the crystal would distort, since for such a vibration a real one under 20 cm⁻¹ can't be told from an imaginary one.", "Spin–orbit coupling may invert the bands, and these values, which leave it out, could then be far off.", "The remaining notes are on the crystal's structure and ground state.", "In r²SCAN+rVV10, a gap as narrow as this crystal's is often half the real one, or less."]}, "run_times": {"this_property": ["r²SCAN+rVV10 finite-difference Γ-point phonons with their ground state (20 atoms, 144 k-points): 9.6 min on 16 vCPUs (AMD EPYC).", "r²SCAN DFPT permittivity and Born charges with their ground state (20 atoms, 144 k-points, 576-point k-mesh for the density and further k-points of its own for the field's response): 2.8 min on 16 vCPUs (AMD EPYC).", "Together these used 3.3 vCPU-hours."]}}